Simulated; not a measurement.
{"formula": "Cs4Pb3Cl10", "space_group": "I4/mmm", "property": "Bader charges", "method": {"name": "r²SCAN+rVV10, with Bader's analysis of the density", "program": "our DFT code", "known_error": "In our tests on over 100 crystals, our DFT code's and VASP's mean charges of an element differed by 0.01 e in the median, and by about 0.3 e at most, in perchlorates, where our DFT code's match a calculation with all the electrons."}, "notes": ["A Bader charge is not an oxidation state: in a salt it's usually smaller, and in an alloy it also counts how the atoms share the space.", "Our own script averages the atoms' charges, and gives any maximum of the density on a bond between two like atoms of a non-metal or metalloid to those atoms.", "The values leave out spin–orbit coupling.", "The remaining notes are on the crystal's structure and ground state.", "Without spin–orbit coupling, the gap in r²SCAN+rVV10 of a halide of Tl or Pb is typically about 10% too narrow.", "With spin–orbit coupling a gap in r²SCAN+rVV10 is usually too narrow, so it needn't be nearer the real one than the gap without."], "values": {"mean_charges_e": {"Cs": 0.89, "Pb": 1.31, "Cl": -0.75}, "mean_basin_volumes_Å3": {"Cs": 42.1, "Pb": 22.6, "Cl": 36.4}}, "structure": {"cell": {"a": 5.616, "c": 39.421}, "sites": [["Cs", "4e", 0, 0, 0.3005], ["Cs", "4e", 0, 0, 0.4312], ["Pb", "2a", 0, 0, 0], ["Pb", "4e", 0, 0, 0.1439], ["Cl", "4c", 0, 0.5, 0], ["Cl", "4e", 0, 0, 0.0714], ["Cl", "4e", 0, 0, 0.2151], ["Cl", "8g", 0, 0.5, 0.1393]], "relaxed_in": "r²SCAN+rVV10", "starting_structure": "a calculated one from the Alexandria database"}, "ground_state": {"method": "r²SCAN+rVV10", "program": "our DFT code", "energy_above_hull_meV_per_atom": 25, "magnetic_order": "none"}, "notes_on_the_results": {"notes": ["The basins leave out 3% of the cell, where the density is under 0.001 electrons per bohr³."]}, "run_times": {"this_property": ["Our DFT code, r²SCAN+rVV10 single point with Bader charges (17 atoms, 81 k-points): 65 s on 4 vCPUs (Intel Xeon)."]}}